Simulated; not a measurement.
{"formula": "CeIrSi2", "space_group": "Cmcm", "property": "optical response and colour of a metal", "method": {"name": "r²SCAN", "program": "dft", "known_error": "In our tests on 21 metals, its reflectance near 633 nm missed the measured one by 4 percentage points in the median, but by 19 to 28 in copper, TiN and AuAl₂, and in an earlier test by 38 in VN."}, "notes": ["The spectrum is that of independent particles, without local fields or spin–orbit coupling. The free electrons' damping isn't calculated, but taken as 0.1 eV. The transitions between bands are smeared by 0.1 eV, and their lifetimes, which would smooth peaks and dips, are left out.", "A reflectance is a flat surface's at normal incidence, and the colour is that of its mirror reflection in daylight. They and ε are means over polarisations. The film is free-standing and has that mean ε, and the sunlight is AM1.5G. The sphere is far smaller than the wavelength, and a value for a range is a mean over photon energy.", "These are the figures of the magnetic order that is given, and can change much with that order. The plasma energy and colour can be far off if the moments are false. Correlation, which makes the electrons of a narrow f band heavier, is left out, so the real plasma energies are probably lower. r²SCAN misplaces the f levels of Ce, so the transitions from or to them are unreliable.", "The lowest plasmon is taken as the first energy at which ε₁ rises through zero with an ε₂ under 2, or under 5 if that zero is sharp. The strongest peak of energy loss can lie far higher. Over 8 eV ε₁ often grazes zero, so the plasmon can be many eV wide, and another zero could have counted. Its energy hasn't been tested against measurement.", "The remaining notes are on the crystal's structure and ground state.", "r²SCAN leaves the 4f electron of trivalent Ce at the Fermi level, which can make an insulator a metal. A partly filled 4f shell has several states in r²SCAN, and a calculation can end in one that is up to 0.1 eV per atom above the lowest.", "r²SCAN can give a metal moments that are too large, or that the real one lacks, and can choose the wrong order."], "caution": "The crystal's structure or ground state is in some doubt; see the notes after the results.", "structure": {"cell": {"a": 4.221, "b": 16.814, "c": 4.188}, "sites": [["Ce", "4c", 0, 0.1068, 0.25], ["Ir", "4c", 0, 0.3222, 0.25], ["Si", "4c", 0, 0.4625, 0.25], ["Si", "4c", 0, 0.7503, 0.25]], "relaxed_in": "r²SCAN", "starting_structure": "a calculated one from the Materials Project"}, "values": {"unscreened_plasma_energy_of_free_electrons_eV": 2.73, "least_unscreened_plasma_energy_over_polarisations_eV": 1.62, "polarisation_of_plasmon_and_onset": "along a", "lowest_plasmon_eV": 16.94, "interband_onset_eV": null, "reflectance_percent": {"450 nm": 42, "550 nm": 54, "633 nm": 57, "650 nm": 57}, "permittivity_at_633_nm": {"ε1": -4.1, "ε2": 18}, "interband_ε2": {"0.5 eV": 82, "0.75 eV": 50, "1 eV": 41, "1.25 eV": 30, "1.5 eV": 25, "2 eV": 17, "3 eV": 10, "5 eV": 10}, "plasmonic_quality_−ε1/ε2_at_633_nm": 0.23, "colour_CIELAB": {"L*": 78, "a*": 0, "b*": 11, "C*": 11}, "sunlight_absorbed_by_an_opaque_piece_percent": 42, "daylight_through_a_10_nm_film_percent": 31, "width_of_hyperbolic_range_eV": 0.0, "absorption_of_a_small_sphere_in_water_um2_per_um3": {"400 to 700 nm": 20, "700 to 1350 nm": 5.3}, "mean_interband_ε2_from_800_to_2500_nm": 42}, "ground_state": {"method": "r²SCAN", "program": "dft", "energy_above_hull_meV_per_atom": 8, "magnetic_order": "antiferromagnetic"}, "notes_on_the_results": {"notes": ["The free electrons' plasma energy is 2.73 eV (3.3 along a, 1.6 along b and 3.0 along c). The plasmon is given for light polarised along a, where the crystal conducts best. That polarisation's ε₁ first rises through zero at 2.62 eV, but with an ε₂ of 8.3 that is too damped to count as a plasmon. The lowest zero that is sharp, or has little loss, is the plasmon at 16.94 eV.", "For light polarised along a, the ε₂ of the transitions between bands is already over 1 at 0.3 eV, the lowest energy that is looked at, so no onset is given. A clear window, in which it stays under 1 just above the plasmon, is looked for only where the plasmon lies under 5 eV.", "At 633 nm, by axis, ε is −4.3 + 18i along a, 1.6 + 17i along b and −9.7 + 19i along c. Depending on the polarisation, it reflects 57% along a, 50% along b and 64% along c, a contrast of 15 points by the unrounded values.", "The absorption of a small sphere of it in water has no strong, clear peak between 0.5 and 5 eV, but rises to 48 μm² per μm³ by 5 eV. The sphere's plasmon needs ε₁ near −3.5 and a small ε₂.", "From 4.92 eV to 7.95 eV, ε₁ is negative for one polarisation and positive for another, and that is the widest of several such stretches. But to count as hyperbolic it has to be larger in size than ε₂ in both, and no such range is 0.05 eV wide. Within that stretch it comes nearest at 5.33 eV, where ε is 1.2 + 7.5i along a, −1.5 + 9.2i along b and −0.20 + 7.8i along c.", "The remaining notes are on the crystal's structure and ground state.", "A further run with spin–orbit coupling ended with markedly other moments than the ground state's, which may or may not be the coupling's doing."]}, "run_times": {"this_property": ["r²SCAN single point with independent-particle optics (8 atoms, 576 k-points, 78 empty bands, spin-polarised): 22 min on 16 vCPUs (AMD EPYC)."]}}